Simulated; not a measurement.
{"formula": "Ce(SO4)2·4H2O", "space_group": "Fddd", "property": "refractive index and optical absorption", "method": {"name": "r²SCAN+rVV10 by independent particles, moved to HSE06's gap, without excitons, local fields, phonons or spin–orbit coupling", "program": "dft", "known_error": "In our tests on 54 crystals with direct gaps over 1.2 eV, it missed the refractive index measured below the gap by 3% on average, while Abbe numbers were about a quarter too high, and absorption near the edge was often only half the measured."}, "notes": ["Local fields would lower the index and the absorption most for light polarised perpendicular to its layers. In our tests on four layered semiconductors, that index less the one within the layers was 0.2 to 0.6 too high, so a large birefringence may be half the real one, and a small one many times too small or of the wrong sign. r²SCAN+rVV10 misplaces the f levels of Ce, so the transitions from or to them are unreliable.", "The onsets share the error of HSE06's gap. In our three tests on gaps that end in an empty f level, HSE06 without spin–orbit coupling lay 0 to 1.1 eV above the measured optical gap.", "The remaining notes are on the crystal's structure and ground state.", "The gap in r²SCAN+rVV10 is typically 20 to 30% too narrow, by our tests."], "caution": "Some of these results are doubtful; see the notes after them.", "structure": {"origin_choice": 2, "cell": {"a": 5.504, "b": 12.199, "c": 26.688}, "sites": [["Ce", "8a", 0.125, 0.125, 0.125], ["H", "32h", 0.0535, 0.0042, 0.3045], ["H", "32h", 0.1228, 0.3485, 0.9781], ["S", "16g", 0.125, 0.125, 0.4319], ["O", "32h", 0.0931, 0.3589, 0.7128], ["O", "32h", 0.0999, 0.0274, 0.8511], ["O", "32h", 0.1064, 0.3151, 0.3053]], "relaxed_in": "r²SCAN+rVV10", "starting_structure": "a calculated one from the Materials Project"}, "values": {"refractive_index_at_long_wavelengths": 1.79, "electronic_permittivity": 3.21, "refractive_index_at_589_nm": 1.93, "refractive_index_at_589_nm_by_polarisation": {"along a": 1.82, "along b": 2.09, "along c": 1.87}, "birefringence_at_long_wavelengths": 0.171, "birefringence_at_589_nm": 0.269, "abbe_number": null, "onset_of_direct_absorption_at_1_per_μm_eV": 2.74, "onset_above_band_gap_eV": 0.03, "onset_of_direct_absorption_at_10_per_μm_eV": 2.82, "direct_absorption_at_589_nm_per_μm": 0, "efficiency_of_an_ideal_solar_cell_0.5_μm_thick_by_direct_absorption_percent": 8.1}, "measured": ["Measured on Ce(SO4)2(H2O)4 (phase not stated): refractive index 1.689 (single crystal, middle principal value, orange form).", "Measured on Ce(SO4)2(H2O)4 (phase not stated): refractive index 1.64 (single crystal, least principal value, orange form).", "Measured on Ce(SO4)2(H2O)4 (phase not stated): refractive index 1.674 (at 589 nm, least principal value).", "Measured on Ce(SO4)2(H2O)4 (phase not stated): refractive index 1.799 (single crystal, greatest principal value, orange form).", "Measured on Ce(SO4)2(H2O)4 (phase not stated): refractive index 1.784 (at 589 nm, greatest principal value)."], "ground_state": {"method": "r²SCAN+rVV10", "program": "dft", "energy_above_hull_meV_per_atom": 0, "magnetic_order": "none"}, "notes_on_the_results": {"notes": ["Every transition is moved up by 1.24 eV, which makes the least direct gap 2.72 eV, as in HSE06. That is also its band gap, to within 0.02 eV.", "The transition across r²SCAN+rVV10's least direct gap, at Γ, is forbidden or nearly so: its Kane energy 2|p|²/m is under 0.01 eV. No transition at that point up to 3.0 eV higher has a mean Kane energy of 1 eV.", "The polarisations' onsets lie close together: their spread, from where one reaches 1 per μm to where all do, is 0.01 eV.", "Up to 10 eV, the mean ε₂, smoothed, has 5 peaks, of which the lowest in energy and the most prominent are 3.8 at 3.0 eV, 1.3 at 3.9 eV, 0.75 at 5.2 eV and 0.38 at 8.1 eV.", "The mean index rises by 0.2350 from 656 to 486 nm, for an Abbe number of 4.0, which doesn't count, since the crystal absorbs at or near those wavelengths.", "Sunlight (AM1.5G) offers 3.9 mA/cm² above the band gap of 2.70 eV, of which a film 500 nm thick on a mirror, with no reflection at its front, absorbs 3.7. With only the radiative loss of a perfect absorber with that gap, a film's efficiency would be 8.1%.", "Spin–orbit coupling, which is left out, narrows the least direct gap by 0.16 eV, and may move the onsets by as much.", "The remaining notes are on the crystal's structure and ground state.", "One compound that might be among its lowest competing phases, Ce₂(SO₄)₃·4H₂O (space group P2_1/c, with 116 atoms in its primitive cell), went uncalculated, so the energy above the hull may be too low."]}, "run_times": {"this_property": ["HSE06 single point with band energies (46 atoms, 50 k-points, bands at 7 k-points): 4.4 min on 32 vCPUs (AMD EPYC).", "r²SCAN+rVV10 single point with independent-particle optics, 2 runs (46 atoms, 48 k-points): 34 s (1 k-point for the optics, 79 empty bands) and 4.2 min (134 empty bands) on 16 vCPUs (AMD EPYC).", "Together these used 3.6 vCPU-hours."]}}